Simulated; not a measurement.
{"formula": "CaMoO3", "space_group": "P-1", "property": "surface energy and band edges", "of": {"face": "(0 1 0)", "terminations": ["1.5 O (out of 2 O), with Ca at 0.79 Å beneath it as cut", "0.5 O (out of 2 O), with 2 O at 0.48 Å, CaO at 1.42 Å, 2 Mo at 1.66 Å, CaO at 1.90 Å, 2 O at 2.84 Å, 2 O at 3.35 Å and Ca at 4.15 Å beneath it as cut"]}, "method": {"name": "r²SCAN+U (U = 2.7 eV on Mo) on a slab", "program": "dft"}, "notes": ["The cut shares one plane's atoms unevenly between the two sides, and a face that ends in a whole plane can have very different values.", "The cut breaks 15.2 Ca–O (2.37 to 2.81 Å) and 9.4 Mo–O (2.01 to 2.09 Å) bonds per nm², for the two new faces together.", "The slab's two sides differ, so its energy and stress are their means, and any pair of numbers is in the order of the terminations.", "With a U, the d or f electrons at a face may have several states, and no other was sought.", "The slab is bare and stoichiometric. A learned potential (PET-OMat) chose its cut.", "The remaining notes are on the crystal's structure and ground state.", "The gap in r²SCAN+U may be too narrow, but a U on Mo or W can also open a gap in a crystal that is really a metal.", "r²SCAN+U can choose the wrong magnetic order, or give one to a crystal that really has none."], "caution": "Some of these results are doubtful; see the notes after them.", "values": {"mean_surface_energy_J_per_m2": null, "ionisation_energy_eV": null, "electron_affinity_eV": null}, "structure": {"cell": {"a": 5.436, "b": 5.628, "c": 7.87, "alpha": 89.78, "beta": 89.83, "gamma": 88.64}, "sites": [["Ca", "2i", 0.004, 0.5478, 0.2513], ["Ca", "2i", 0.4813, 0.0569, 0.2499], ["Mo", "1a", 0, 0, 0], ["Mo", "1b", 0, 0, 0.5], ["Mo", "1e", 0.5, 0.5, 0], ["Mo", "1h", 0.5, 0.5, 0.5], ["O", "2i", 0.102, 0.0376, 0.7547], ["O", "2i", 0.1924, 0.2905, 0.0524], ["O", "2i", 0.195, 0.2906, 0.4503], ["O", "2i", 0.2871, 0.8069, 0.046], ["O", "2i", 0.2978, 0.7947, 0.4474], ["O", "2i", 0.4074, 0.5384, 0.7438]], "relaxed_in": "r²SCAN+U (U = 2.7 eV on Mo)", "starting_structure": "a calculated one from the Materials Project", "slab": {"atoms": 120, "thickness_A": 16.9, "surface_cell": {"a": 7.87, "b": 10.87, "gamma": 90.2}}}, "ground_state": {"method": "r²SCAN+U", "program": "dft", "energy_above_hull_meV_per_atom": 0, "magnetic_order": "antiferromagnetic"}, "notes_on_the_results": {"notes": ["Those differ slightly, which adds to the error of any difference between the runs, and can by itself fail a check.", "As cut, the slab has an electric field inside, from a polar cut or from charge that passes between its sides, and it wasn't relaxed. Another termination of this face needn't have one. Such a field tilts a slab's levels, and makes its energy depend on its thickness. So its figures are unreliable, and none is given as a value."], "on_the_method": {"known_error": "None applies, since it gives no value."}}, "run_times": {"this_property": ["The learned potential PET-OMat, first guess at the structure, which DFT may not use (40 atoms): 8 s on 4 vCPUs (Intel Xeon).", "The learned potential PET-OMat, screening and relaxations of candidate slabs, 5 runs: from 1.9 min (at most 96 atoms, 1 face) to 7.8 min (at most 200 atoms, 7 faces) on 16 vCPUs, summing to 20 min.", "r²SCAN+U relaxation in a fixed cell, 6 runs (spin-polarised): from 67 s (40 atoms, 30 k-points, 8 steps) to 10 min (80 atoms, 6 k-points, cell with vacuum, 9 steps) on 16 vCPUs, summing to 26 min.", "r²SCAN+U single point, 11 runs (spin-polarised): from 19 s (40 atoms, 30 k-points) to 4.4 min (40 atoms, 420 k-points) on 16 vCPUs, summing to 21 min.", "r²SCAN+U single point, 3 runs (120 atoms, 35 k-points, spin-polarised, cell with vacuum): 18 to 39 min each on 32 vCPUs, summing to 82 min.", "r²SCAN+U single point (120 atoms, 6 k-points, spin-polarised, cell with vacuum): 35 min on 16 vCPUs (AMD EPYC).", "r²SCAN+U single point, 2 runs (120 atoms, 6 k-points, spin-polarised, cell with vacuum): 91 min to 2.4 h each on 32 vCPUs.", "r²SCAN+U single point, with its SCF unconverged, 2 runs (120 atoms, 6 k-points, spin-polarised, cell with vacuum): 51 to 61 min each on 16 vCPUs (AMD EPYC).", "r²SCAN+U single point with band energies (40 atoms, 16 k-points, bands at 1 k-point, spin-polarised): 26 s on 16 vCPUs (Intel Xeon).", "HSE06 single point with band energies, 2 runs (40 atoms, 16 k-points, bands at 1 k-point, spin-polarised): 94 s to 1.8 min each on 32 vCPUs (AMD EPYC).", "PBEsol+U single point, 2 runs (40 atoms, 8 k-points, spin-polarised): 17 to 32 s each on 4 vCPUs (AMD EPYC).", "PBEsol+U search for the lowest filling of the orbitals (40 atoms, 8 k-points, spin-polarised, light settings): 3.6 min on 4 vCPUs (AMD EPYC).", "Together these used 229 vCPU-hours.", "These runs were for 4 cuts of its faces together."]}}